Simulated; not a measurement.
{"formula": "Sr7CaCo2Fe6O24", "space_group": "Amm2", "property": "magnetic ground state among collinear orders", "method": {"name": "r²SCAN+U (U = 2.3 eV on Co and 2.5 eV on Fe)", "program": "dft", "known_error": "On oxides and halides with a U in our tests, it told rightly whether a magnet has a net moment or is an antiferromagnet in 158 of 184, missed measured ordered moments by 0.3 μB on average, and gave an order to 10 of 11 that really have none. Its competing phases and elements may have used any of our builds. Put on one zero, their energies agreed within 0.13 meV per atom in nine of ten, but about one magnetic run in fifty ended in another state."}, "notes": ["The moments are spins alone, and a site's is that within a sphere whose radius is about 0.4 of its atom's shortest bond.", "A label such as Fe1 counts that element's sites, in the structure's order.", "The polarisation is averaged over about 0.1 eV."], "caution": "Some of these results are doubtful; see the notes after them.", "structure": {"cell": {"a": 7.702, "b": 10.804, "c": 10.848}, "sites": [["Sr", "2a", 0, 0, 0], ["Sr", "2a", 0, 0, 0.4975], ["Sr", "2b", 0.5, 0, 0.0008], ["Sr", "4d", 0, 0.2479, 0.2486], ["Sr", "4e", 0.5, 0.2479, 0.2487], ["Ca", "2b", 0.5, 0, 0.4949], ["Co", "4c", 0.2507, 0, 0.2494], ["Fe", "4c", 0.2508, 0, 0.7479], ["Fe", "8f", 0.2508, 0.2492, 0.4988], ["O", "2a", 0, 0, 0.2546], ["O", "2a", 0, 0, 0.7552], ["O", "2b", 0.5, 0, 0.245], ["O", "2b", 0.5, 0, 0.7368], ["O", "4d", 0, 0.2503, 0.4925], ["O", "4e", 0.5, 0.2459, 0.5049], ["O", "8f", 0.2458, 0.1247, 0.1237], ["O", "8f", 0.258, 0.1259, 0.8738], ["O", "8f", 0.2588, 0.1226, 0.3761], ["O", "8f", 0.2438, 0.1251, 0.623]], "relaxed_in": "r²SCAN+U (U = 2.3 eV on Co and 2.5 eV on Fe)", "starting_structure": "a calculated one from the Materials Project"}, "values": {"magnetic_order": "ferromagnetic", "kind_of_order_is_decided_in_this_method": false, "net_moment_μB_per_formula_unit": 30.0, "magnetisation_T": 0.77, "site_moments_μB": {"Co": 2.59, "Fe1": 3.5, "Fe2": 3.44, "O1": 0.04, "O2": 0.06, "O4": 0.05, "O5": 0.05, "O6": 0.05, "O7": 0.09, "O8": 0.07, "O9": 0.09, "O10": 0.06}, "spin_polarisation_at_fermi_level_percent": 94, "whole_band_gap_of_the_insulating_spin_eV": 0.27, "list_of_orders": [{"order": "parallel spins", "energy_meV_per_magnetic_atom": 0}, {"order": "spins opposed in none of the Fe1–Fe2 pairs at 3.81 Å, none of the Co–Fe2 pairs at 3.81 Å, half at 3.84 Å, none of the Fe1–Fe1 pairs at 3.84 Å and none of the Co–Co pairs at 3.86 Å", "energy_meV_per_magnetic_atom": 14.5}, {"order": "spins opposed in half of the Fe1–Fe2 pairs at 3.81 Å, half of the Co–Fe2 pairs at 3.81 Å, none at 3.84 Å, none of the Fe1–Fe1 pairs at 3.84 Å and none of the Co–Co pairs at 3.86 Å", "energy_meV_per_magnetic_atom": 16.2}, {"order": "Co opposed to Fe (spins opposed in none of the Fe1–Fe2 pairs at 3.81 Å, all of the Co–Fe2 pairs at 3.81 Å, all at 3.84 Å, none of the Fe1–Fe1 pairs at 3.84 Å and none of the Co–Co pairs at 3.86 Å)", "energy_meV_per_magnetic_atom": 72}, {"order": "spins opposed in all of the Fe1–Fe2 pairs at 3.81 Å, all of the Co–Fe2 pairs at 3.81 Å, all at 3.84 Å, all of the Fe1–Fe1 pairs at 3.84 Å and all of the Co–Co pairs at 3.86 Å", "energy_meV_per_magnetic_atom": 334}]}, "ground_state": {"method": "r²SCAN+U", "program": "dft", "energy_above_hull_meV_per_atom": 36}, "notes_on_the_results": {"notes": ["By their coarse meshes of k-points, the list's energies can be several meV off.", "The magnetic order is undecided, since the lowest states are too close to rank with confidence. One of them has opposed spins and no net moment, and the values are for another. The pairs that O bridges at over 140° are Fe–O–Fe at 3.81 to 3.86 Å (173 to 177°); Co–O–Fe at 3.82 Å (176°) and 3.84 Å (178°); and Co–O–Co at 3.84 Å (177°) and 3.86 Å (177°).", "This is the lowest state found from 35 collinear starts. The list's distances and energies, per Co or Fe atom, are from rougher runs with fewer k-points, on the structure relaxed from parallel spins. With the two compared states relaxed and with the full k-points, the best other state lies 1.4 meV per Co or Fe atom higher. The list leaves out further states, from +22 up.", "The best other state, which lay at +14.5 meV per Co or Fe atom in the rougher runs, has relaxed into a structure that differs from the ground state's by shifts of up to 0.25 Å. A start with parallel spins that is relaxed from there reaches no clearly lower form.", "The electrons with a U may settle in several states, and this is the lowest that a search found in this cell.", "It is a half-metal, with its gap in the minority spin. The polarisation's average reaches an edge of that gap, so the polarisation isn't a half-metal's 100% in the other spin, and the crystal may only be near one.", "The crystal comes out as a metal with its U, which suits insulators: a U favours moments, and an order of charges or orbitals that would open a gap can be missed."]}}